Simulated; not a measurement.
{"formula": "CaCu3Co4O12", "space_group": "Im-3", "property": "surface energy and work function", "of": {"face": "(1 1 0)", "terminations": ["2 O, with O at 0.20 Å beneath it as cut", "2 O, with O at 0.87 Å beneath it as cut"]}, "method": {"name": "r²SCAN+U (U = 2.3 eV on Co) on a slab", "program": "dft", "known_error": "In our r²SCAN tests on four faces of Fe and Ni, work functions were 0.25 to 1.0 eV too low, and Fe's mean surface energy matched measurement; other magnets' are untested. No slab in those tests had a U."}, "notes": ["The slab was started in the crystal's magnetic order, and no other was tried at the face.", "The surface stress is rough: in our test on one face of a metal, it went from 0.8 to 1.9 N/m with the mesh and the thickness.", "The slab's two sides differ, so its energy and stress are their means, and any pair of numbers is in the order of the terminations.", "With a U, the d or f electrons at a face may have several states, and no other was sought.", "The slab is bare and stoichiometric. A learned potential (PET-OMat) chose its cut and starting positions, from which r²SCAN+U relaxed it, with its middle held. A reconstruction may have been missed, and no other thickness was tried.", "The remaining notes are on the crystal's structure and ground state.", "r²SCAN binds monovalent Cu in oxides too weakly against divalent Cu and the metal, by about 0.1 eV for each Cu atom in our test against measurement. So it makes Cu₂O unstable against CuO and Cu, though the real one is stable.", "r²SCAN+U can choose the wrong magnetic order, or give one to a crystal that really has none."], "caution": "The crystal's structure or ground state is in some doubt; see the notes after the results.", "values": {"mean_surface_energy_J_per_m2": 1.22, "work_function_eV": [6.55, 6.85], "mean_tensile_surface_stress_averaged_over_directions_N_per_m": 0.8, "outer_atoms_move_out_from_slab_middle_A": [{"O": 0.03}, {"O": -0.06}]}, "structure": {"cell": {"a": 7.089}, "sites": [["Ca", "2a", 0, 0, 0], ["Cu", "6b", 0, 0.5, 0.5], ["Co", "8c", 0.25, 0.25, 0.25], ["O", "24g", 0, 0.1751, 0.3095]], "relaxed_in": "r²SCAN+U (U = 2.3 eV on Co)", "starting_structure": "a calculated one from the Materials Project", "slab": {"atoms": 60, "thickness_A": 15.0, "surface_cell": {"a": 6.14, "b": 6.14, "gamma": 109.6}}}, "ground_state": {"method": "r²SCAN+U", "program": "dft", "energy_above_hull_meV_per_atom": 47, "magnetic_order": "ferromagnetic"}, "notes_on_the_results": {"notes": ["The cut breaks 11.3 Co–O (1.90 Å), 8.4 Ca–O (2.52 to 2.53 Å) and 2.8 Cu–O (1.84 Å) bonds per nm², for the two new faces together.", "The remaining notes are on the crystal's structure and ground state.", "One compound that might be among its lowest competing phases, Cu₅Co₁₉O₃₂ (structure by analogy, space group R3m, with 56 atoms in its primitive cell), went uncalculated, so the energy above the hull may be too low.", "In its magnetic order, a distortion strains the crystal by up to 0.2%, which is averaged out in the structure that is given.", "The ground state's Fermi level lies about 0.2 eV below a gap of about 0.5 eV, with 1 hole between them for every 20 atoms.", "The crystal comes out as a metal with its U, which suits insulators: a U favours moments, and an order of charges or orbitals that would open a gap can be missed."]}, "run_times": {"this_property": ["The learned potential PET-OMat, first guess at the structure, which DFT may not use (20 atoms): 8 s on 4 vCPUs (AMD EPYC).", "The learned potential PET-OMat, screening and relaxations of candidate slabs, 4 runs: from 64 s (at most 96 atoms, 1 face) to 4.8 min (at most 135 atoms, 4 faces) on 16 vCPUs (AMD EPYC), summing to 9.5 min.", "r²SCAN+U relaxation in a fixed cell, 3 runs (spin-polarised, cell with vacuum): from 6.5 min (60 atoms, 36 k-points, 6 steps) to 21 min (60 atoms, 36 k-points, 11 steps) on 16 vCPUs (AMD EPYC), summing to 43 min.", "r²SCAN+U single point, 6 runs (spin-polarised): from 2.9 min (20 atoms, 1,053 k-points) to 20 min (80 atoms, 54 k-points, cell with vacuum) on 16 vCPUs (AMD EPYC), summing to 64 min.", "Together these used 31 vCPU-hours.", "These runs were for 3 cuts of its faces together."]}}